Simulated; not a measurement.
{"formula": "C12H21NO", "space_group": "P-1", "property": "refractive index and optical absorption", "method": {"name": "r²SCAN+rVV10 by independent particles, moved to HSE06's gap, without excitons, local fields, phonons or spin–orbit coupling", "program": "dft", "known_error": "In our tests on three crystals of molecules or rare-gas atoms the refractive index was 6 to 9% too high, partly because their relaxed cells are denser than the measured ones."}, "notes": ["The onsets rest on HSE06's gap, which is too narrow in such crystals, and leave out excitons, which lower a real edge and so take back much of that error, or reverse it. In our two tests, that gap lay 0.3 and 0.4 eV above the measured edge of absorption.", "The remaining notes are on the crystal's structure and ground state.", "In a crystal of molecules, the gap in r²SCAN+rVV10 was typically 35 to 45% narrower than by G₀W₀ in our tests."], "values": {"refractive_index_at_long_wavelengths": 1.59, "electronic_permittivity": 2.51, "refractive_index_at_589_nm": 1.6, "refractive_index_at_589_nm_by_polarisation": {"at 39° from c": 1.57, "at 52° from c": 1.57, "at 44° from b": 1.65}, "birefringence_at_long_wavelengths": 0.078, "birefringence_at_589_nm": 0.083, "abbe_number": 68, "onset_of_direct_absorption_at_1_per_μm_eV": 7.02, "onset_above_band_gap_eV": 0.19, "onset_of_direct_absorption_at_10_per_μm_eV": 8.15, "direct_absorption_at_589_nm_per_μm": 0, "efficiency_of_an_ideal_solar_cell_0.5_μm_thick_by_direct_absorption_percent": 0.0}, "structure": {"cell": {"a": 5.86, "b": 7.338, "c": 13.286, "alpha": 89.22, "beta": 86.91, "gamma": 76.51}, "sites": [["C", "2i", 0.0486, 0.0843, 0.2414], ["C", "2i", 0.0592, 0.7584, 0.1766], ["C", "2i", 0.0865, 0.0418, 0.8116], ["C", "2i", 0.1238, 0.7397, 0.7378], ["C", "2i", 0.1291, -0.0028, 0.3457], ["C", "2i", 0.122, 0.676, 0.2797], ["C", "2i", 0.184, 0.2254, 0.0744], ["C", "2i", 0.2528, 0.128, 0.174], ["C", "2i", 0.2678, 0.1148, 0.3999], ["C", "2i", 0.2603, 0.7887, 0.3383], ["C", "2i", 0.2976, 0.7026, 0.4431], ["C", "2i", 0.3954, 0.278, 0.0203], ["H", "2i", -0.0395, 0.6704, 0.324], ["H", "2i", 0.0341, 1.0016, 0.6093], ["H", "2i", 0.0432, 0.3249, 0.8609], ["H", "2i", 0.0428, 0.3515, 0.0874], ["H", "2i", 0.1423, 0.979, 0.8839], ["H", "2i", 0.1139, 0.1341, 0.0262], ["H", "2i", 0.1312, 0.715, 0.4866], ["H", "2i", 0.1859, 0.2644, 0.3949], ["H", "2i", 0.2188, 0.7532, 0.1289], ["H", "2i", 0.2462, 0.045, 0.7658], ["H", "2i", 0.2273, 0.5319, 0.2731], ["H", "2i", 0.2769, 0.0788, 0.4798], ["H", "2i", 0.3412, 0.2153, 0.2167], ["H", "2i", 0.3526, 0.3455, 0.9477], ["H", "2i", 0.3813, -0.0042, 0.1605], ["H", "2i", 0.4123, 0.7674, 0.4851], ["H", "2i", 0.3811, 0.5538, 0.4351], ["H", "2i", 0.4473, 0.0919, 0.3677], ["H", "2i", 0.464, 0.3737, 0.0662], ["H", "2i", 0.4323, 0.3505, 0.7151], ["H", "2i", 0.5375, 0.1535, 0.0061], ["O", "2i", 0.4838, 0.7808, 0.2873], ["N", "2i", 0.2664, 0.6036, 0.723]], "relaxed_in": "r²SCAN+rVV10", "starting_structure": "a measured one from the Crystallography Open Database"}, "ground_state": {"method": "r²SCAN+rVV10", "program": "dft", "energy_above_hull_meV_per_atom": 98, "magnetic_order": "none"}, "notes_on_the_results": {"notes": ["Every transition is moved up by 1.28 eV, which makes the least direct gap 6.85 eV, as in HSE06. That is also its band gap, to within 0.02 eV.", "The transition across r²SCAN+rVV10's least direct gap, at Γ, is weak: its Kane energy 2|p|²/m is 0.02 eV, as a mean over polarisations. That is summed over the 2 transitions within about 0.03 eV of the lowest. The first transition at that point whose mean Kane energy is 1 eV or more lies 1.35 eV higher.", "Some polarisation reaches 1 per μm at 6.99 eV, and at 7.90 eV all of them do, a spread of 0.92 eV. The first polarisation lies at 48° from b and the last at 11° from a, 69° apart. In between, the strongest absorption falls back to 1.3 per μm, at 7.39 eV.", "Up to 14 eV, the mean ε₂, smoothed by 0.1 eV, has peaks of 0.15 at 7.2 eV, 1.4 at 8.9 eV and 2.4 at 9.8 eV.", "The remaining notes are on the crystal's structure and ground state.", "Its volume ends 8% smaller than in the measured structure from which it began. The calculation leaves out thermal and zero-point expansion."]}, "run_times": {"this_property": ["HSE06 single point with band energies (70 atoms, 12 k-points, bands at 6 k-points): 44 s on 16 vCPUs (Intel Xeon).", "r²SCAN+rVV10 single point with independent-particle optics (70 atoms, 32 k-points, 237 bands, k·p interpolation between the k-points): 86 s on 16 vCPUs (Intel Xeon).", "r²SCAN+rVV10 single point with independent-particle optics (70 atoms, 32 k-points, 1 k-point for the optics, 112 empty bands): 44 s on 16 vCPUs (Intel Xeon).", "Together these used 46 vCPU-minutes."]}}